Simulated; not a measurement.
{"material": "amorphous Zn₅₂Ga₂₉W₁₉ oxide", "family": "amorphous oxide semiconductors", "design": {"base": "Zn", "second": "W", "second_percent": 19, "third": "Ga", "third_percent": 29, "fourth": null, "fourth_percent": 0}, "nominal_atomic_percent": {"Ga": 11.49, "O": 60.4, "W": 7.52, "Zn": 20.59}, "method": "The learned potential PET-MAD-S 1.6 cooled 6 melts of about 102 atoms (starting temperature 2800 to 4100 K) at 62 to 89 K/ps, with its pressure corrected to DFT's, to 45% of their starting temperature, and then to 300 K in a few ps. r²SCAN+rVV10 then relaxed each glass's atoms and volume at 0 K. Springs kept the hot anions from pairing. So fast a quench leaves more disorder than a real glass has, and the composition may really crystallise or unmix. VASP then calculated the cells in r²SCAN+rVV10 at one k-point, without spin. A cell counts as relaxed if no force is over 0.15 eV/Å. A learned potential proposes how the ions follow a strain or a field, and directions in which it slides are pinned. That can leave one cell's modulus a fifth too high. The moduli are Voigt's averages, an upper bound. Neighbours are counted within 1.32 times the cation's usual distance to its three nearest anions, and their means are over the cations. The mean bond length averages each kind of bond's median. The formation energy is from the elements' crystals and molecules, whose runs had their own cutoff and k-meshes, with no correction. The electrons' responses are plain r²SCAN's. ε∞ is from our DFT code, by perturbation theory on a 3×3×3 mesh, with the cells as VASP had relaxed them. The ions' part of κ is VASP's, with Born charges from a finite field at one k-point. The spectrum is VASP's, of independent electrons on a 3×3×3 mesh, with the empty bands raised by HSE06's shift. Tauc's line is fitted where α is 30,000 to 200,000 per cm, and no gap is given where it ends well below the cells' lowest transitions. The index is at 633 nm, from our DFT code's ε∞, with that spectrum's dispersion.", "check_against_measurements": {"summary": "Against measurements on dense films and bulk glasses of oxides and oxynitrides, this method's mean error, and its root-mean-square error in a change, were: density 1% low and 5% (45 cases); Young's modulus 18% low and 21% (29 cases); index 1% high and 3% (34 cases); dielectric constant κ 3% low and 37% (76 cases); Tauc gap 13% low and 23% (31 cases, and 1 with no value). Over amorphous materials of all sorts, they were 1% high and 2% for 50 bond lengths, and 1% high and 13% for 53 coordination numbers. No formation energy or thermal conductivity was compared. Those cases had ε∞ from VASP's finite field at one k-point, so the index and κ with our DFT code's ε∞ haven't been compared with measurements.", "properties": {"density": {"bar": "met", "least_change_taken_as_resolved": "12%"}, "Young's modulus": {"bar": "missed, with an error in a change of 21% (23% among films), against a bar of 11% and 64% for predicting no change", "least_change_taken_as_resolved": "26%"}, "refractive index": {"bar": "missed, with an error in a change of 4.1% among films, against a bar of 3.5% and 19% for predicting no change", "least_change_taken_as_resolved": "7%"}, "dielectric constant κ": {"bar": "missed, with an error in a change of 37% (45% among films), against a bar of 15% and 90% for predicting no change", "least_change_taken_as_resolved": "57%"}, "mean bond length": {"bar": "missed, with an error in a change of 2.7% among films, against a bar of 2% and 22% for predicting no change", "least_change_taken_as_resolved": "4%"}, "mean coordination number": {"bar": "missed, with an error in a change of 13% (15% among films), against a bar of 10% and 69% for predicting no change", "least_change_taken_as_resolved": "17%"}}}, "density_g_per_cm3": {"mean": 5.817, "standard_error": 0.078, "cells": 6}, "youngs_modulus_gpa": {"mean": 76.608, "standard_error": 4.498, "cells": 6}, "refractive_index": {"mean": 2.002, "standard_error": 0.009, "cells": 4}, "static_dielectric_constant": {"mean": 12.968, "standard_error": 0.338, "cells": 4}, "mean_coordination": {"mean": 4.531, "standard_error": 0.028, "cells": 6}, "mean_bond_length_angstrom": {"mean": 1.926, "standard_error": 0.003, "cells": 6}, "formation_energy_ev_per_atom": {"mean": -1.901, "standard_error": 0.006, "cells": 6}, "reuss_lower_bound_on_youngs_modulus_gpa": 69.62, "neighbours": {"Ga": {"O": {"number": 4.529, "median_distance_angstrom": 1.88}}, "O": {"Ga": {"number": 0.861, "median_distance_angstrom": 1.88}, "W": {"number": 0.625, "median_distance_angstrom": 1.833}, "Zn": {"number": 1.481, "median_distance_angstrom": 1.992}}, "W": {"O": {"number": 5.0, "median_distance_angstrom": 1.833}}, "Zn": {"O": {"number": 4.36, "median_distance_angstrom": 1.992}}}, "notes_on_the_results": {"remarks": ["HSE06's highest filled and lowest empty levels at Γ, which may be a defect's, lie 3.73, 3.93, 3.89, 3.98 eV apart in the cells. It puts the six levels on each side of the gap 1.19 eV further apart, on average, than r²SCAN does.", "No Tauc gap is given, since the fitted line ends below the cells' lowest transitions.", "The cells' own indices are 2.019, 1.979, 2.000, 2.011, and those cells' mean density is 5.893 g/cm³."]}, "run_times": ["r²SCAN response to a field in our DFT code, 4 runs (99 to 104 atoms): 30 to 37 s each on one H100."]}